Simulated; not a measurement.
{"formula": "BaCaMg2In4", "space_group": "R-3m", "property": "Bader charges", "method": {"name": "r²SCAN, with Bader's analysis of the density", "program": "our DFT code", "known_error": "In our tests on over 100 crystals, our DFT code's and VASP's mean charges of an element differed by 0.01 e in the median, and by about 0.3 e at most, in perchlorates, where our DFT code's match a calculation with all the electrons."}, "notes": ["Sites are numbered by element in the order of the structure's list, and are given only where an element's atoms differ by 0.05 e or more.", "A Bader charge is not an oxidation state: in a salt it's usually smaller, and in an alloy it also counts how the atoms share the space.", "Our own script averages the atoms' charges, and gives any maximum of the density on a bond between two like atoms of a non-metal or metalloid to those atoms.", "Electrons between the atoms, as in an electride, count as an atom's unless the density has a maximum there."], "structure": {"cell": {"a": 4.993, "c": 32.792}, "sites": [["Ba", "3a", 0, 0, 0], ["Ca", "3b", 0, 0, 0.5], ["Mg", "6c", 0, 0, 0.2316], ["In", "6c", 0, 0, 0.1206], ["In", "6c", 0, 0, 0.4009]], "relaxed_in": "r²SCAN", "starting_structure": "a calculated one from the Alexandria database"}, "values": {"mean_charges_e": {"Ba": 1.25, "Ca": 1.3, "Mg": 1.39, "In": -1.33}, "charges_of_unlike_sites_e": {"In1": -1.43, "In2": -1.23}, "mean_basin_volumes_Å3": {"Ba": 32.5, "Ca": 14.8, "Mg": 9.5, "In": 42.5}}, "ground_state": {"method": "r²SCAN", "program": "our DFT code", "energy_above_hull_meV_per_atom": 83, "magnetic_order": "none"}, "run_times": {"this_property": ["Our DFT code, r²SCAN single point with Bader charges (8 atoms, 400 k-points): 20 s on 4 vCPUs (AMD EPYC)."]}}